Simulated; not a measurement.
{"series": "H-WSeTe (Se–W–Te from the bottom) on one layer, antiparallel, on a common lattice", "what_changes": "the lower layer", "about": "These values are gathered from the members' own records, and the series may have further members that aren't given here. A pair of members is compared in the methods that have both. The methods disagree on it if two put it in opposite orders, each by more than any stated margin, and it's otherwise too close to tell if one is within that margin. Signs are counted likewise. A percentage is null where the mean size is within the margin. Agreement between methods doesn't show that they're right.", "quantities": [{"quantity": "the barrier to sliding out of the lower hollow, in meV per cell"}, {"quantity": "the binding energy, in meV/Å²"}, {"quantity": "the spacing in the lower hollow, in Å", "methods_and_checks": ["Plane-wave PAW DFT in VASP, for free-standing layers with static nuclei, each in its method's own structure. Any values in HSE06 or the RPA are instead single points on the r²SCAN+rVV10 structures. Each layer's type of structure is assumed, and it may never have been made in that form. r²SCAN+rVV10's steps are 10% off measured ones in bilayers and 20% in thicker stacks, for BN and dichalcogenides. It puts MoS₂'s above those of WS₂, MoSe₂ and WSe₂, where the one study of all four puts it lowest. Barriers, binding energies and gaps weren't checked against measurements, and the one wall's width that was is 51% too large. "], "members": [{"member": "H-WSeTe (Se–W–Te from the bottom)", "r²SCAN+rVV10": 3.396, "LDA": 3.171}, {"member": "H-WSeTe (Te–W–Se from the bottom)", "r²SCAN+rVV10": 3.227, "LDA": 3.036}], "agreement": {"margin": 0.005, "all methods": {"on_each_member's_sign": {"agree": 2, "disagree": 0}, "on_each_pair's_order": {"agree": 1, "disagree": 0}}, "LDA against r²SCAN+rVV10": {"on_each_member's_sign": {"agree": 2, "disagree": 0}, "on_each_pair's_order": {"agree": 1, "disagree": 0}, "mean_difference": -0.208, "mean_absolute_difference_as_percent_of_the_mean_size": 6.3, "mean_absolute_difference_in_changes_between_members_as_percent_of_their_mean_size": 20.1}}}, {"quantity": "the gap in the hollow that is lower in r²SCAN+rVV10, in eV", "methods_and_checks": ["Plane-wave PAW DFT in VASP, for free-standing layers with static nuclei, each in its method's own structure. Any values in HSE06 or the RPA are instead single points on the r²SCAN+rVV10 structures. Each layer's type of structure is assumed, and it may never have been made in that form. r²SCAN+rVV10's steps are 10% off measured ones in bilayers and 20% in thicker stacks, for BN and dichalcogenides. It puts MoS₂'s above those of WS₂, MoSe₂ and WSe₂, where the one study of all four puts it lowest. Barriers, binding energies and gaps weren't checked against measurements, and the one wall's width that was is 51% too large. "], "members": [{"member": "H-WSeTe (Se–W–Te from the bottom)", "r²SCAN+rVV10": 0.835, "LDA": 0.894, "HSE06": 1.115}, {"member": "H-WSeTe (Te–W–Se from the bottom)", "r²SCAN+rVV10": 1.027, "LDA": 0.735, "HSE06": 1.376}], "agreement": {"margin": 0.02, "all methods": {"on_each_member's_sign": {"agree": 2, "disagree": 0}, "on_each_pair's_order": {"agree": 0, "disagree": 1}}, "LDA against r²SCAN+rVV10": {"on_each_member's_sign": {"agree": 2, "disagree": 0}, "on_each_pair's_order": {"agree": 0, "disagree": 1}, "mean_difference": -0.116, "mean_absolute_difference_as_percent_of_the_mean_size": 18.9, "mean_absolute_difference_in_changes_between_members_as_percent_of_their_mean_size": 182.8}, "HSE06 against r²SCAN+rVV10": {"on_each_member's_sign": {"agree": 2, "disagree": 0}, "on_each_pair's_order": {"agree": 1, "disagree": 0}, "mean_difference": 0.315, "mean_absolute_difference_as_percent_of_the_mean_size": 33.8, "mean_absolute_difference_in_changes_between_members_as_percent_of_their_mean_size": 35.9}}}]}